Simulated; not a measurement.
{"formula": "YOS", "space_group": "Cmce", "property": "refractive index and optical absorption", "method": {"name": "r²SCAN by independent particles, moved to HSE06's gap, without excitons, local fields, phonons or spin–orbit coupling", "program": "dft", "known_error": "In our tests on 54 crystals with direct gaps over 1.2 eV, it missed the refractive index measured below the gap by 3% on average, while Abbe numbers were about a quarter too high, and absorption near the edge was often only half the measured."}, "notes": ["Local fields, which are strong in a molecule or a molecular ion, would lower the index most along its bonds, and can halve the birefringence.", "The onsets share the error of HSE06's gap. In our tests on 150 semiconductors to which it gave 1 to 4 eV, HSE06 missed the measured gap by 0.3 eV on average, and was up to about 1 eV too narrow in ionic ones.", "Coordinates of k are in the reciprocal axes of the conventional cell.", "The remaining notes are on the crystal's structure and ground state.", "The gap in r²SCAN is typically 20 to 30% too narrow, by our tests."], "caution": "Some of these results are doubtful; see the notes after them.", "values": {"refractive_index_at_long_wavelengths": 2.31, "electronic_permittivity": 5.34, "refractive_index_at_589_nm": 2.4, "refractive_index_at_589_nm_by_polarisation": {"along a": 2.15, "along b": 2.51, "along c": 2.52}, "birefringence_at_long_wavelengths": 0.309, "birefringence_at_589_nm": 0.365, "abbe_number": null, "onset_of_direct_absorption_at_1_per_μm_eV": 3.15, "onset_above_band_gap_eV": 0.98, "onset_of_direct_absorption_at_10_per_μm_eV": 4.46, "direct_absorption_at_589_nm_per_μm": 0, "efficiency_of_an_ideal_solar_cell_0.5_μm_thick_by_direct_absorption_percent": 2.0}, "structure": {"cell": {"a": 12.416, "b": 5.668, "c": 5.659}, "sites": [["Y", "8d", 0.1644, 0, 0], ["O", "8e", 0.25, 0.2421, 0.25], ["S", "8f", 0, 0.1301, 0.6307]], "relaxed_in": "r²SCAN", "starting_structure": "a calculated one from the Alexandria database"}, "ground_state": {"method": "r²SCAN", "program": "dft", "energy_above_hull_meV_per_atom": 38, "magnetic_order": "none"}, "notes_on_the_results": {"notes": ["Every transition is moved up by 0.68 eV, which makes the least direct gap 3.08 eV, as in HSE06. The band gap in HSE06 is 2.17 eV, and without phonons nothing is absorbed between the two.", "The transition across r²SCAN's least direct gap, at a point near k = (1, 0.19, 0.19), is weak: its Kane energy 2|p|²/m is 0.12 eV, as a mean over polarisations (0.00 along a, 0.19 along b and 0.16 along c). The first transition at that point whose mean Kane energy is 1 eV or more lies 1.75 eV higher.", "Some polarisation reaches 1 per μm at 3.12 eV, and at 3.99 eV all of them do, a spread of 0.87 eV. By axis, it is first reached at 3.99 eV along a, 3.12 eV along b and 3.12 eV along c.", "Up to 10 eV, the mean ε₂, smoothed, has peaks of 9.8 at 5.8 eV, 8.3 at 7.9 eV and 7.4 at 9.1 eV.", "The mean index rises by 0.0727 from 656 to 486 nm, for an Abbe number of 19.3, which doesn't count, since with phonons the crystal would absorb some of that light across its indirect gap.", "Sunlight (AM1.5G) offers 11.2 mA/cm² above the band gap of 2.17 eV, of which a film 500 nm thick on a mirror, with no reflection at its front, absorbs 1.2 by direct transitions. With only the radiative loss of a perfect absorber with that gap, a film's efficiency would be 2.0%. With so indirect a gap a real film also absorbs with a phonon's help, as silicon does, and could be far more efficient."]}, "run_times": {"this_property": ["HSE06 single point with band energies (12 atoms, 48 k-points, bands at 5 k-points): 28 s on 16 vCPUs (AMD EPYC).", "r²SCAN single point with independent-particle optics, 2 runs (12 atoms, 96 k-points): 17 s (1 k-point for the optics, 39 empty bands) and 4.7 min (61 empty bands) on 4 vCPUs (AMD EPYC).", "Together these used 28 vCPU-minutes."]}}